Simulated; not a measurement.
{"material": "amorphous Si₀.₆Lu₀.₄O₁.₈ on 4H-SiC", "family": "amorphous insulators on GaN and silicon carbide", "design": {"channel": "4H-SiC", "host": "Si", "guest": "Lu", "share": 0.4, "nitrogen": 0}, "what": "one periodic stack of amorphous Si₀.₆Lu₀.₄O₁.₈ and 4H-SiC(0001), with two interfaces", "formula": "Lu14C120H24O75Si141", "method": "Quenched from the melt with the learned potential PET-MAD, and partly relaxed in r²SCAN with the channel's inner planes held. The barriers use this stack's line-up, HSE06 edges for the channel, and dielectric-dependent PBE0 edges for the vibrating glass. The channel is two mirrored halves, whose backs are capped with hydrogen and face each other across a gap.", "check_against_measurements": {"summary": "Barriers for holes were compared with 18 photoemission values from three groups, mostly of simple oxides on GaN. A change of insulator within one group's values was 0.63 eV off, against 1.03 eV for predicting no change, but among the metal oxides alone it was hardly better than predicting no change. Barriers for electrons failed the same check (1.6 eV off, no better than no change), and oxynitrides, the interface's own dipole and the other properties are unchecked.", "properties": {"barrier for holes": {"bar": "missed, with an error in a change of 0.63 eV, where 0.5 was allowed and predicting no change gives 1.03", "least_change_taken_as_resolved": "0.65 eV"}}, "failed": {"barrier for electrons": "an error in a change of 1.63 eV, against a bar of 0.50 and 1.60 for predicting no change"}}, "caveats": ["The hybrid's gaps of these glasses can miss those of real films by about 2 eV either way. Silica's is 9.9 eV against a measured 8.9 (Afanas'ev and Stesmans, 2000), and MgO's barriers on GaN are 2.3 eV for holes and 0.1 for electrons, against a measured 1.2 and 2.8 (Supardan and colleagues, 2019)."], "caution": "Some of these results are doubtful; see the notes after them.", "against_photoemission": "This very pair wasn't compared. In the check's SiO₂ on 4H-SiC, the insulator's conduction edge over the channel's valence edge is 0.13 eV above one group's measured value, and the barrier for holes is 0.88 eV above one group's measured value. This design may miss by another amount.", "quench_ps": 13.8, "barriers_ev": {"electrons": 1.074, "holes": 3.321}, "r2scan_gap_at_one_k_point_ev": 2.648, "largest_force_left_ev_angstrom": 0.046, "structure_from_learned_potential": {"lattice_angstrom": [[9.228, 5.328, 0.0], [-9.228, 5.328, 0.0], [0.0, 0.0, 44.906]], "sites_fractional": [["Si", 0.0008, 0.5123, 0.6127], ["Si", 0.1792, 0.8395, 0.6098], ["Si", 0.0034, 0.0045, 0.6112], ["Si", 0.1741, 0.3371, 0.6094], ["Si", 0.3338, 0.6618, 0.6115], ["Si", 0.34, 0.1688, 0.6105], ["Si", 0.4997, 0.5006, 0.6099], ["Si", 0.6701, 0.8361, 0.6121], ["Si", 0.5051, 0.0019, 0.608], ["Si", 0.6621, 0.3313, 0.6099], ["Si", 0.8369, 0.6728, 0.6086], ["Si", 0.8366, 0.1758, 0.6107], ["C", 0.1699, 0.6683, 0.5971], ["C", 0.3387, 0.0041, 0.5949], ["C", 0.1714, 0.1686, 0.5966], ["C", 0.3366, 0.502, 0.595], ["C", 0.5003, 0.831, 0.5973], ["C", 0.5006, 0.3363, 0.5956], ["C", 0.6682, 0.6686, 0.5965], ["C", 0.8357, 0.0057, 0.5973], ["C", 0.6709, 0.1704, 0.595], ["C", 0.8324, 0.5012, 0.5971], ["C", 0.0072, 0.8379, 0.5968], ["C", 0.0055, 0.3427, 0.5982], ["Si", 0.1671, 0.6663, 0.5546], ["Si", 0.3338, 0.0007, 0.5537], ["Si", 0.1676, 0.1668, 0.5545], ["Si", 0.3339, 0.5004, 0.5538], ["Si", 0.4998, 0.8323, 0.5547], ["Si", 0.4997, 0.3338, 0.554], ["Si", 0.6666, 0.6668, 0.5543], ["Si", 0.8334, 0.0011, 0.5549], ["Si", 0.6676, 0.1673, 0.5537], ["Si", 0.8331, 0.4997, 0.5545], ["Si", 0.0016, 0.8345, 0.5544], ["Si", 0.0009, 0.3355, 0.555], ["C", 0.1667, 0.5, 0.5403], ["C", 0.3333, 0.8333, 0.5403], ["C", 0.1667, 1.0, 0.5403], ["C", 0.3333, 0.3333, 0.5403], ["C", 0.5, 0.6667, 0.5403], ["C", 0.5, 0.1667, 0.5403], ["C", 0.6667, 0.5, 0.5403], ["C", 0.8333, 0.8333, 0.5403], ["C", 0.6667, 1.0, 0.5403], ["C", 0.8333, 0.3333, 0.5403], ["C", 0.0, 0.6667, 0.5403], ["C", 0.0, 0.1667, 0.5403], ["Si", 0.1667, 0.5, 0.4981], ["Si", 0.3333, 0.8333, 0.4981], ["Si", 0.1667, 1.0, 0.4981], ["Si", 0.3333, 0.3333, 0.4981], ["Si", 0.5, 0.6667, 0.4981], ["Si", 0.5, 0.1667, 0.4981], ["Si", 0.6667, 0.5, 0.4981], ["Si", 0.8333, 0.8333, 0.4981], ["Si", 0.6667, 1.0, 0.4981], ["Si", 0.8333, 0.3333, 0.4981], ["Si", 0.0, 0.6667, 0.4981], ["Si", 0.0, 0.1667, 0.4981], ["C", 0.1667, 0.6667, 0.4841], ["C", 0.3333, 0.0, 0.4841], ["C", 0.1667, 0.1667, 0.4841], ["C", 0.3333, 0.5, 0.4841], ["C", 0.5, 0.8333, 0.4841], ["C", 0.5, 0.3333, 0.4841], ["C", 0.6667, 0.6667, 0.4841], ["C", 0.8333, 0.0, 0.4841], ["C", 0.6667, 0.1667, 0.4841], ["C", 0.8333, 0.5, 0.4841], ["C", 0.0, 0.8333, 0.4841], ["C", 0.0, 0.3333, 0.4841], ["Si", 0.1667, 0.6667, 0.442], ["Si", 0.3333, 0.0, 0.442], ["Si", 0.1667, 0.1667, 0.442], ["Si", 0.3333, 0.5, 0.442], ["Si", 0.5, 0.8333, 0.442], ["Si", 0.5, 0.3333, 0.442], ["Si", 0.6667, 0.6667, 0.442], ["Si", 0.8333, 0.0, 0.442], ["Si", 0.6667, 0.1667, 0.442], ["Si", 0.8333, 0.5, 0.442], ["Si", 0.0, 0.8333, 0.442], ["Si", 0.0, 0.3333, 0.442], ["C", 1.0, 0.5, 0.4282], ["C", 0.1667, 0.8333, 0.4282], ["C", 0.0, 0.0, 0.4282], ["C", 0.1667, 0.3333, 0.4282], ["C", 0.3333, 0.6667, 0.4282], ["C", 0.3333, 0.1667, 0.4282], ["C", 0.5, 0.5, 0.4282], ["C", 0.6667, 0.8333, 0.4282], ["C", 0.5, 1.0, 0.4282], ["C", 0.6667, 0.3333, 0.4282], ["C", 0.8333, 0.6667, 0.4282], ["C", 0.8333, 0.1667, 0.4282], ["Si", 1.0, 0.5, 0.386], ["Si", 0.1667, 0.8333, 0.386], ["Si", 0.0, 0.0, 0.386], ["Si", 0.1667, 0.3333, 0.386], ["Si", 0.3333, 0.6667, 0.386], ["Si", 0.3333, 0.1667, 0.386], ["Si", 0.5, 0.5, 0.386], ["Si", 0.6667, 0.8333, 0.386], ["Si", 0.5, 1.0, 0.386], ["Si", 0.6667, 0.3333, 0.386], ["Si", 0.8333, 0.6667, 0.386], ["Si", 0.8333, 0.1667, 0.386], ["C", 0.1667, 0.6667, 0.3719], ["C", 0.3333, 0.0, 0.3719], ["C", 0.1667, 0.1667, 0.3719], ["C", 0.3333, 0.5, 0.3719], ["C", 0.5, 0.8333, 0.3719], ["C", 0.5, 0.3333, 0.3719], ["C", 0.6667, 0.6667, 0.3719], ["C", 0.8333, 0.0, 0.3719], ["C", 0.6667, 0.1667, 0.3719], ["C", 0.8333, 0.5, 0.3719], ["C", 0.0, 0.8333, 0.3719], ["C", 0.0, 0.3333, 0.3719], ["H", 0.1667, 0.6667, 0.3481], ["H", 0.3333, 0.0, 0.3481], ["H", 0.1667, 0.1667, 0.3481], ["H", 0.3333, 0.5, 0.3481], ["H", 0.5, 0.8333, 0.3481], ["H", 0.5, 0.3333, 0.3481], ["H", 0.6667, 0.6667, 0.3481], ["H", 0.8333, 0.0, 0.3481], ["H", 0.6667, 0.1667, 0.3481], ["H", 0.8333, 0.5, 0.3481], ["H", 0.0, 0.8333, 0.3481], ["H", 0.0, 0.3333, 0.3481], ["Si", 0.9977, 0.5026, 0.0016], ["Si", 0.1649, 0.8349, 0.0016], ["Si", 0.9985, 0.0006, 0.0015], ["Si", 0.1646, 0.3301, 0.9998], ["Si", 0.3289, 0.6684, 0.0014], ["Si", 0.3305, 0.17, 0.0004], ["Si", 0.5011, 0.5082, 0.9992], ["Si", 0.6653, 0.8427, 0.9987], ["Si", 0.4993, 0.0046, 0.0009], ["Si", 0.6635, 0.336, 0.9991], ["Si", 0.8311, 0.6679, 0.998], ["Si", 0.8316, 0.1698, 0.0014], ["C", 0.1651, 0.6687, 0.0158], ["C", 0.3325, 0.0035, 0.0137], ["C", 0.1646, 0.1671, 0.0155], ["C", 0.3302, 0.5009, 0.0131], ["C", 0.4971, 0.835, 0.0139], ["C", 0.4973, 0.3377, 0.0134], ["C", 0.6672, 0.6747, 0.0129], ["C", 0.8321, 0.0023, 0.0142], ["C", 0.6652, 0.17, 0.0148], ["C", 0.8309, 0.5017, 0.0139], ["C", 0.9977, 0.8335, 0.0139], ["C", 0.0002, 0.3353, 0.0135], ["Si", 0.1664, 0.667, 0.057], ["Si", 0.3335, 0.0009, 0.0561], ["Si", 0.1665, 0.167, 0.0567], ["Si", 0.3328, 0.4998, 0.0558], ["Si", 0.4998, 0.8334, 0.0561], ["Si", 0.4997, 0.3344, 0.0557], ["Si", 0.6671, 0.6685, 0.0554], ["Si", 0.8327, 0.9997, 0.0562], ["Si", 0.6664, 0.1676, 0.0563], ["Si", 0.8325, 0.5003, 0.0558], ["Si", 0.9991, 0.8328, 0.056], ["Si", 0.0001, 0.3335, 0.0561], ["C", 0.1667, 0.5, 0.07], ["C", 0.3333, 0.8333, 0.07], ["C", 0.1667, 1.0, 0.07], ["C", 0.3333, 0.3333, 0.07], ["C", 0.5, 0.6667, 0.07], ["C", 0.5, 0.1667, 0.07], ["C", 0.6667, 0.5, 0.07], ["C", 0.8333, 0.8333, 0.07], ["C", 0.6667, 1.0, 0.07], ["C", 0.8333, 0.3333, 0.07], ["C", 0.0, 0.6667, 0.07], ["C", 0.0, 0.1667, 0.07], ["Si", 0.1667, 0.5, 0.1121], ["Si", 0.3333, 0.8333, 0.1121], ["Si", 0.1667, 1.0, 0.1121], ["Si", 0.3333, 0.3333, 0.1121], ["Si", 0.5, 0.6667, 0.1121], ["Si", 0.5, 0.1667, 0.1121], ["Si", 0.6667, 0.5, 0.1121], ["Si", 0.8333, 0.8333, 0.1121], ["Si", 0.6667, 1.0, 0.1121], ["Si", 0.8333, 0.3333, 0.1121], ["Si", 0.0, 0.6667, 0.1121], ["Si", 0.0, 0.1667, 0.1121], ["C", 0.1667, 0.6667, 0.1262], ["C", 0.3333, 0.0, 0.1262], ["C", 0.1667, 0.1667, 0.1262], ["C", 0.3333, 0.5, 0.1262], ["C", 0.5, 0.8333, 0.1262], ["C", 0.5, 0.3333, 0.1262], ["C", 0.6667, 0.6667, 0.1262], ["C", 0.8333, 0.0, 0.1262], ["C", 0.6667, 0.1667, 0.1262], ["C", 0.8333, 0.5, 0.1262], ["C", 0.0, 0.8333, 0.1262], ["C", 0.0, 0.3333, 0.1262], ["Si", 0.1667, 0.6667, 0.1682], ["Si", 0.3333, 0.0, 0.1682], ["Si", 0.1667, 0.1667, 0.1682], ["Si", 0.3333, 0.5, 0.1682], ["Si", 0.5, 0.8333, 0.1682], ["Si", 0.5, 0.3333, 0.1682], ["Si", 0.6667, 0.6667, 0.1682], ["Si", 0.8333, 0.0, 0.1682], ["Si", 0.6667, 0.1667, 0.1682], ["Si", 0.8333, 0.5, 0.1682], ["Si", 0.0, 0.8333, 0.1682], ["Si", 0.0, 0.3333, 0.1682], ["C", 1.0, 0.5, 0.1821], ["C", 0.1667, 0.8333, 0.1821], ["C", 0.0, 0.0, 0.1821], ["C", 0.1667, 0.3333, 0.1821], ["C", 0.3333, 0.6667, 0.1821], ["C", 0.3333, 0.1667, 0.1821], ["C", 0.5, 0.5, 0.1821], ["C", 0.6667, 0.8333, 0.1821], ["C", 0.5, 1.0, 0.1821], ["C", 0.6667, 0.3333, 0.1821], ["C", 0.8333, 0.6667, 0.1821], ["C", 0.8333, 0.1667, 0.1821], ["Si", 1.0, 0.5, 0.2243], ["Si", 0.1667, 0.8333, 0.2243], ["Si", 0.0, 0.0, 0.2243], ["Si", 0.1667, 0.3333, 0.2243], ["Si", 0.3333, 0.6667, 0.2243], ["Si", 0.3333, 0.1667, 0.2243], ["Si", 0.5, 0.5, 0.2243], ["Si", 0.6667, 0.8333, 0.2243], ["Si", 0.5, 1.0, 0.2243], ["Si", 0.6667, 0.3333, 0.2243], ["Si", 0.8333, 0.6667, 0.2243], ["Si", 0.8333, 0.1667, 0.2243], ["C", 0.1667, 0.6667, 0.2383], ["C", 0.3333, 0.0, 0.2383], ["C", 0.1667, 0.1667, 0.2383], ["C", 0.3333, 0.5, 0.2383], ["C", 0.5, 0.8333, 0.2383], ["C", 0.5, 0.3333, 0.2383], ["C", 0.6667, 0.6667, 0.2383], ["C", 0.8333, 0.0, 0.2383], ["C", 0.6667, 0.1667, 0.2383], ["C", 0.8333, 0.5, 0.2383], ["C", 0.0, 0.8333, 0.2383], ["C", 0.0, 0.3333, 0.2383], ["H", 0.1667, 0.6667, 0.2622], ["H", 0.3333, 0.0, 0.2622], ["H", 0.1667, 0.1667, 0.2622], ["H", 0.3333, 0.5, 0.2622], ["H", 0.5, 0.8333, 0.2622], ["H", 0.5, 0.3333, 0.2622], ["H", 0.6667, 0.6667, 0.2622], ["H", 0.8333, 0.0, 0.2622], ["H", 0.6667, 0.1667, 0.2622], ["H", 0.8333, 0.5, 0.2622], ["H", 0.0, 0.8333, 0.2622], ["H", 0.0, 0.3333, 0.2622], ["O", 0.0067, 0.0297, 0.8149], ["O", 0.6175, 0.7031, 0.851], ["Lu", 0.2005, 0.7734, 0.8441], ["Si", 0.2416, 0.8613, 0.6808], ["O", 0.3169, 0.5877, 0.7404], ["Lu", 0.671, 0.4965, 0.934], ["O", 0.163, 0.3016, 0.9632], ["Si", 0.4807, 0.6891, 0.7244], ["O", 0.228, 0.3952, 0.6948], ["O", 0.2756, 0.153, 0.8588], ["O", 0.0674, 0.3353, 0.7418], ["Si", 0.2331, 0.4143, 0.7307], ["O", 0.5909, 0.659, 0.7448], ["O", 0.8466, 0.2093, 0.6469], ["O", 0.8472, 0.1162, 0.6991], ["O", 0.0205, 0.5226, 0.9653], ["O", 0.1986, 0.3457, 0.6458], ["O", 0.2526, 0.7547, 0.7041], ["O", 0.3693, 0.4372, 0.8446], ["Si", 0.748, 0.2217, 0.8275], ["O", 0.7021, 0.1944, 0.8619], ["O", 0.3935, 0.9981, 0.8398], ["O", 0.2225, 0.9149, 0.8834], ["O", 0.9913, 0.5498, 0.6493], ["O", 0.1815, 0.8174, 0.7977], ["Lu", 0.0491, 0.1538, 0.6811], ["O", 0.1499, 0.6731, 0.9173], ["Lu", 0.2214, 0.2415, 0.8224], ["Lu", 0.6998, 0.7037, 0.6802], ["Si", 0.6537, 0.2124, 0.8949], ["O", 0.1431, 0.1288, 0.9149], ["O", 0.6396, 0.4745, 0.8384], ["O", 0.8456, 0.6845, 0.6455], ["Lu", 0.4493, 0.6308, 0.9277], ["O", 0.0584, 0.8399, 0.7475], ["O", 0.9772, 0.5144, 0.7528], ["O", 0.5606, 0.8536, 0.7168], ["Si", 0.8072, 0.2213, 0.6814], ["Si", 0.9253, 0.0784, 0.84], ["O", 0.7394, 0.3868, 0.9007], ["O", 0.4522, 0.1587, 0.7462], ["O", 0.1661, 0.8156, 0.9653], ["Si", 0.624, 0.5896, 0.7729], ["O", 0.7901, 0.6432, 0.7822], ["Lu", 0.1923, 0.7318, 0.7495], ["Lu", 0.2816, 0.3316, 0.8888], ["O", 0.8512, 0.949, 0.8661], ["O", 0.3221, 0.6262, 0.648], ["Si", 0.1568, 0.6693, 0.9522], ["O", 0.2139, 0.8408, 0.6454], ["Lu", 0.7699, 0.4072, 0.7787], ["Si", 0.7143, 0.7858, 0.8795], ["Si", 0.5387, 0.5454, 0.8352], ["O", 0.3791, 0.0229, 0.689], ["Si", 0.1865, 0.5951, 0.8894], ["Si", 0.5025, 0.1454, 0.662], ["Lu", 0.99, 0.8314, 0.7958], ["O", 0.0606, 0.2187, 0.8551], ["Si", 0.9325, 0.3658, 0.7337], ["O", 0.6388, 0.1807, 0.6881], ["Lu", 0.8401, 0.5363, 0.8605], ["O", 0.3082, 0.6683, 0.9637], ["O", 0.5137, 0.0169, 0.6438], ["O", 0.0551, 0.7962, 0.6878], ["O", 0.9887, 0.7683, 0.8441], ["O", 0.3036, 0.1604, 0.964], ["O", 0.6234, 0.8008, 0.9054], ["O", 0.4828, 0.47, 0.9074], ["O", 0.8244, 0.6614, 0.9624], ["O", 0.5167, 0.0125, 0.9644], ["O", 0.8516, 0.8437, 0.7106], ["Lu", 0.0281, 0.9135, 0.8863], ["O", 0.8166, 0.1162, 0.8226], ["O", 0.4802, 0.1561, 0.8927], ["O", 0.5242, 0.5837, 0.8003], ["O", 0.6346, 0.3063, 0.6456], ["O", 0.6745, 0.8269, 0.6474], ["O", 0.7981, 0.5642, 0.6942], ["O", 0.4809, 0.4974, 0.6469], ["O", 0.8161, 0.1585, 0.965], ["O", 0.3178, 0.3391, 0.745], ["O", 0.331, 0.1941, 0.7899], ["O", 0.0089, 0.013, 0.6467], ["O", 0.3254, 0.7111, 0.8713], ["Si", 0.6669, 0.0347, 0.9495], ["Si", 0.3396, 0.4969, 0.665], ["O", 0.4671, 0.6002, 0.6934], ["O", 0.5727, 0.4175, 0.7652], ["O", 0.4091, 0.8932, 0.7607], ["O", 0.9182, 0.3791, 0.6978], ["O", 0.6753, 0.1002, 0.9165], ["Si", 0.1559, 0.1515, 0.9505], ["Lu", 0.558, 0.0414, 0.7275], ["Lu", 0.403, 0.0294, 0.7921], ["O", 0.0133, 0.0126, 0.9649], ["O", 0.0521, 0.5558, 0.8671], ["O", 0.5081, 0.5313, 0.9633], ["O", 0.7753, 0.2517, 0.748], ["O", 0.1235, 0.0567, 0.7106], ["Si", 0.4117, 0.2724, 0.7587], ["O", 0.8151, 0.7165, 0.8921], ["O", 0.2279, 0.4846, 0.9059], ["O", 0.6273, 0.1878, 0.8021], ["Si", 0.9223, 0.627, 0.6703], ["Si", 0.3552, 0.0615, 0.8689], ["Si", 0.0147, 0.888, 0.7161], ["O", 0.6574, 0.8781, 0.9619], ["O", 0.3648, 0.1635, 0.6467], ["O", 0.654, 0.3383, 0.9636], ["O", 0.854, 0.3966, 0.8221]]}, "structure_after_r2scan": {"lattice_angstrom": [[9.228, 5.328, 0.0], [-9.228, 5.328, 0.0], [0.0, 0.0, 44.906]], "sites_fractional": [["Si", 0.9985, 0.508, 0.6123], ["Si", 0.1765, 0.8356, 0.6095], ["Si", 0.0016, 0.0005, 0.6108], ["Si", 0.1713, 0.3332, 0.6089], ["Si", 0.3312, 0.6584, 0.6112], ["Si", 0.3381, 0.1653, 0.6104], ["Si", 0.4976, 0.4972, 0.6095], ["Si", 0.6682, 0.833, 0.6119], ["Si", 0.5031, 0.9983, 0.6077], ["Si", 0.6603, 0.3276, 0.6097], ["Si", 0.8349, 0.6693, 0.6083], ["Si", 0.8345, 0.1721, 0.6104], ["C", 0.1677, 0.665, 0.5969], ["C", 0.3366, 0.0008, 0.5949], ["C", 0.1695, 0.1653, 0.5965], ["C", 0.3344, 0.4988, 0.5948], ["C", 0.4985, 0.828, 0.5972], ["C", 0.4991, 0.3334, 0.5956], ["C", 0.6666, 0.6658, 0.5964], ["C", 0.8342, 0.0027, 0.5973], ["C", 0.6692, 0.1672, 0.5949], ["C", 0.8303, 0.498, 0.597], ["C", 0.0052, 0.8345, 0.5966], ["C", 0.0034, 0.3393, 0.598], ["Si", 0.1668, 0.6658, 0.5545], ["Si", 0.3334, 0.0002, 0.5537], ["Si", 0.1676, 0.1662, 0.5544], ["Si", 0.3337, 0.5, 0.5537], ["Si", 0.4994, 0.8316, 0.5547], ["Si", 0.4995, 0.3333, 0.554], ["Si", 0.6662, 0.6663, 0.5543], ["Si", 0.833, 0.0005, 0.5549], ["Si", 0.6674, 0.1668, 0.5537], ["Si", 0.8325, 0.499, 0.5544], ["Si", 0.0015, 0.834, 0.5543], ["Si", 0.0007, 0.3351, 0.5548], ["C", 0.1667, 0.5, 0.5403], ["C", 0.3333, 0.8333, 0.5403], ["C", 0.1667, 1.0, 0.5403], ["C", 0.3333, 0.3333, 0.5403], ["C", 0.5, 0.6667, 0.5403], ["C", 0.5, 0.1667, 0.5403], ["C", 0.6667, 0.5, 0.5403], ["C", 0.8333, 0.8333, 0.5403], ["C", 0.6667, 1.0, 0.5403], ["C", 0.8333, 0.3333, 0.5403], ["C", 0.0, 0.6667, 0.5403], ["C", 0.0, 0.1667, 0.5403], ["Si", 0.1667, 0.5, 0.4981], ["Si", 0.3333, 0.8333, 0.4981], ["Si", 0.1667, 1.0, 0.4981], ["Si", 0.3333, 0.3333, 0.4981], ["Si", 0.5, 0.6667, 0.4981], ["Si", 0.5, 0.1667, 0.4981], ["Si", 0.6667, 0.5, 0.4981], ["Si", 0.8333, 0.8333, 0.4981], ["Si", 0.6667, 1.0, 0.4981], ["Si", 0.8333, 0.3333, 0.4981], ["Si", 0.0, 0.6667, 0.4981], ["Si", 0.0, 0.1667, 0.4981], ["C", 0.1667, 0.6667, 0.4841], ["C", 0.3333, 0.0, 0.4841], ["C", 0.1667, 0.1667, 0.4841], ["C", 0.3333, 0.5, 0.4841], ["C", 0.5, 0.8333, 0.4841], ["C", 0.5, 0.3333, 0.4841], ["C", 0.6667, 0.6667, 0.4841], ["C", 0.8333, 0.0, 0.4841], ["C", 0.6667, 0.1667, 0.4841], ["C", 0.8333, 0.5, 0.4841], ["C", 0.0, 0.8333, 0.4841], ["C", 0.0, 0.3333, 0.4841], ["Si", 0.1667, 0.6667, 0.442], ["Si", 0.3333, 0.0, 0.442], ["Si", 0.1667, 0.1667, 0.442], ["Si", 0.3333, 0.5, 0.442], ["Si", 0.5, 0.8333, 0.442], ["Si", 0.5, 0.3333, 0.442], ["Si", 0.6667, 0.6667, 0.442], ["Si", 0.8333, 0.0, 0.442], ["Si", 0.6667, 0.1667, 0.442], ["Si", 0.8333, 0.5, 0.442], ["Si", 0.0, 0.8333, 0.442], ["Si", 0.0, 0.3333, 0.442], ["C", 1.0, 0.5, 0.4282], ["C", 0.1667, 0.8333, 0.4282], ["C", 0.0, 0.0, 0.4282], ["C", 0.1667, 0.3333, 0.4282], ["C", 0.3333, 0.6667, 0.4282], ["C", 0.3333, 0.1667, 0.4282], ["C", 0.5, 0.5, 0.4282], ["C", 0.6667, 0.8333, 0.4282], ["C", 0.5, 1.0, 0.4282], ["C", 0.6667, 0.3333, 0.4282], ["C", 0.8333, 0.6667, 0.4282], ["C", 0.8333, 0.1667, 0.4282], ["Si", 1.0, 0.5, 0.386], ["Si", 0.1667, 0.8333, 0.386], ["Si", 0.0, 0.0, 0.386], ["Si", 0.1667, 0.3333, 0.386], ["Si", 0.3333, 0.6667, 0.386], ["Si", 0.3333, 0.1667, 0.386], ["Si", 0.5, 0.5, 0.386], ["Si", 0.6667, 0.8333, 0.386], ["Si", 0.5, 1.0, 0.386], ["Si", 0.6667, 0.3333, 0.386], ["Si", 0.8333, 0.6667, 0.386], ["Si", 0.8333, 0.1667, 0.386], ["C", 0.1667, 0.6667, 0.3719], ["C", 0.3333, 0.0, 0.3719], ["C", 0.1667, 0.1667, 0.3719], ["C", 0.3333, 0.5, 0.3719], ["C", 0.5, 0.8333, 0.3719], ["C", 0.5, 0.3333, 0.3719], ["C", 0.6667, 0.6667, 0.3719], ["C", 0.8333, 0.0, 0.3719], ["C", 0.6667, 0.1667, 0.3719], ["C", 0.8333, 0.5, 0.3719], ["C", 0.0, 0.8333, 0.3719], ["C", 0.0, 0.3333, 0.3719], ["H", 0.1667, 0.6667, 0.3481], ["H", 0.3333, 0.0, 0.3481], ["H", 0.1667, 0.1667, 0.3481], ["H", 0.3333, 0.5, 0.3481], ["H", 0.5, 0.8333, 0.3481], ["H", 0.5, 0.3333, 0.3481], ["H", 0.6667, 0.6667, 0.3481], ["H", 0.8333, 0.0, 0.3481], ["H", 0.6667, 0.1667, 0.3481], ["H", 0.8333, 0.5, 0.3481], ["H", 0.0, 0.8333, 0.3481], ["H", 0.0, 0.3333, 0.3481], ["Si", 0.9992, 0.5012, 0.0004], ["Si", 0.1658, 0.832, 0.0007], ["Si", 0.9971, 0.9977, 0.0018], ["Si", 0.1645, 0.3271, 0.9996], ["Si", 0.3314, 0.6657, 0.003], ["Si", 0.3299, 0.1664, 0.0004], ["Si", 0.5007, 0.5042, 0.9994], ["Si", 0.6651, 0.8398, 0.9988], ["Si", 0.4988, 0.0018, 0.0013], ["Si", 0.6636, 0.3326, 0.9992], ["Si", 0.8309, 0.6652, 0.9976], ["Si", 0.8305, 0.1672, 0.001], ["C", 0.1653, 0.6664, 0.0155], ["C", 0.3317, 0.0004, 0.0136], ["C", 0.1643, 0.1647, 0.0154], ["C", 0.3304, 0.4972, 0.0135], ["C", 0.498, 0.8334, 0.0145], ["C", 0.4972, 0.3345, 0.0133], ["C", 0.6671, 0.6719, 0.0127], ["C", 0.8319, 0.0005, 0.0143], ["C", 0.6651, 0.1678, 0.0149], ["C", 0.8321, 0.4996, 0.0134], ["C", 0.9983, 0.8309, 0.0133], ["C", 1.0, 0.3335, 0.0127], ["Si", 0.166, 0.6666, 0.0568], ["Si", 0.3331, 0.0002, 0.0561], ["Si", 0.1665, 0.1666, 0.0566], ["Si", 0.3327, 0.4987, 0.056], ["Si", 0.5002, 0.8333, 0.0564], ["Si", 0.4995, 0.3336, 0.0556], ["Si", 0.6671, 0.6681, 0.0553], ["Si", 0.8326, 0.9994, 0.0562], ["Si", 0.6665, 0.1673, 0.0563], ["Si", 0.833, 0.4999, 0.0555], ["Si", 0.9993, 0.8322, 0.0558], ["Si", 0.9999, 0.3332, 0.0558], ["C", 0.1667, 0.5, 0.07], ["C", 0.3333, 0.8333, 0.07], ["C", 0.1667, 1.0, 0.07], ["C", 0.3333, 0.3333, 0.07], ["C", 0.5, 0.6667, 0.07], ["C", 0.5, 0.1667, 0.07], ["C", 0.6667, 0.5, 0.07], ["C", 0.8333, 0.8333, 0.07], ["C", 0.6667, 1.0, 0.07], ["C", 0.8333, 0.3333, 0.07], ["C", 0.0, 0.6667, 0.07], ["C", 0.0, 0.1667, 0.07], ["Si", 0.1667, 0.5, 0.1121], ["Si", 0.3333, 0.8333, 0.1121], ["Si", 0.1667, 1.0, 0.1121], ["Si", 0.3333, 0.3333, 0.1121], ["Si", 0.5, 0.6667, 0.1121], ["Si", 0.5, 0.1667, 0.1121], ["Si", 0.6667, 0.5, 0.1121], ["Si", 0.8333, 0.8333, 0.1121], ["Si", 0.6667, 1.0, 0.1121], ["Si", 0.8333, 0.3333, 0.1121], ["Si", 0.0, 0.6667, 0.1121], ["Si", 0.0, 0.1667, 0.1121], ["C", 0.1667, 0.6667, 0.1262], ["C", 0.3333, 0.0, 0.1262], ["C", 0.1667, 0.1667, 0.1262], ["C", 0.3333, 0.5, 0.1262], ["C", 0.5, 0.8333, 0.1262], ["C", 0.5, 0.3333, 0.1262], ["C", 0.6667, 0.6667, 0.1262], ["C", 0.8333, 0.0, 0.1262], ["C", 0.6667, 0.1667, 0.1262], ["C", 0.8333, 0.5, 0.1262], ["C", 0.0, 0.8333, 0.1262], ["C", 0.0, 0.3333, 0.1262], ["Si", 0.1667, 0.6667, 0.1682], ["Si", 0.3333, 0.0, 0.1682], ["Si", 0.1667, 0.1667, 0.1682], ["Si", 0.3333, 0.5, 0.1682], ["Si", 0.5, 0.8333, 0.1682], ["Si", 0.5, 0.3333, 0.1682], ["Si", 0.6667, 0.6667, 0.1682], ["Si", 0.8333, 0.0, 0.1682], ["Si", 0.6667, 0.1667, 0.1682], ["Si", 0.8333, 0.5, 0.1682], ["Si", 0.0, 0.8333, 0.1682], ["Si", 0.0, 0.3333, 0.1682], ["C", 1.0, 0.5, 0.1821], ["C", 0.1667, 0.8333, 0.1821], ["C", 0.0, 0.0, 0.1821], ["C", 0.1667, 0.3333, 0.1821], ["C", 0.3333, 0.6667, 0.1821], ["C", 0.3333, 0.1667, 0.1821], ["C", 0.5, 0.5, 0.1821], ["C", 0.6667, 0.8333, 0.1821], ["C", 0.5, 1.0, 0.1821], ["C", 0.6667, 0.3333, 0.1821], ["C", 0.8333, 0.6667, 0.1821], ["C", 0.8333, 0.1667, 0.1821], ["Si", 1.0, 0.5, 0.2243], ["Si", 0.1667, 0.8333, 0.2243], ["Si", 0.0, 0.0, 0.2243], ["Si", 0.1667, 0.3333, 0.2243], ["Si", 0.3333, 0.6667, 0.2243], ["Si", 0.3333, 0.1667, 0.2243], ["Si", 0.5, 0.5, 0.2243], ["Si", 0.6667, 0.8333, 0.2243], ["Si", 0.5, 1.0, 0.2243], ["Si", 0.6667, 0.3333, 0.2243], ["Si", 0.8333, 0.6667, 0.2243], ["Si", 0.8333, 0.1667, 0.2243], ["C", 0.1667, 0.6667, 0.2383], ["C", 0.3333, 0.0, 0.2383], ["C", 0.1667, 0.1667, 0.2383], ["C", 0.3333, 0.5, 0.2383], ["C", 0.5, 0.8333, 0.2383], ["C", 0.5, 0.3333, 0.2383], ["C", 0.6667, 0.6667, 0.2383], ["C", 0.8333, 0.0, 0.2383], ["C", 0.6667, 0.1667, 0.2383], ["C", 0.8333, 0.5, 0.2383], ["C", 0.0, 0.8333, 0.2383], ["C", 0.0, 0.3333, 0.2383], ["H", 0.1667, 0.6667, 0.2622], ["H", 0.3333, 0.0, 0.2622], ["H", 0.1667, 0.1667, 0.2622], ["H", 0.3333, 0.5, 0.2622], ["H", 0.5, 0.8333, 0.2622], ["H", 0.5, 0.3333, 0.2622], ["H", 0.6667, 0.6667, 0.2622], ["H", 0.8333, 0.0, 0.2622], ["H", 0.6667, 0.1667, 0.2622], ["H", 0.8333, 0.5, 0.2622], ["H", 0.0, 0.8333, 0.2622], ["H", 0.0, 0.3333, 0.2622], ["O", 0.9781, 0.9937, 0.8141], ["O", 0.597, 0.6631, 0.8514], ["Lu", 0.1743, 0.7375, 0.8428], ["Si", 0.2363, 0.8513, 0.6804], ["O", 0.3061, 0.5691, 0.7403], ["Lu", 0.6653, 0.4878, 0.9346], ["O", 0.1633, 0.297, 0.9627], ["Si", 0.4708, 0.6711, 0.7244], ["O", 0.2221, 0.3823, 0.6947], ["O", 0.2439, 0.1067, 0.8585], ["O", 0.0572, 0.3155, 0.7418], ["Si", 0.2228, 0.3955, 0.7305], ["O", 0.5776, 0.631, 0.7436], ["O", 0.8446, 0.2047, 0.6468], ["O", 0.8403, 0.103, 0.6984], ["O", 0.028, 0.5235, 0.9638], ["O", 0.1947, 0.3391, 0.6455], ["O", 0.2475, 0.7439, 0.7036], ["O", 0.3545, 0.3966, 0.843], ["Si", 0.73, 0.1949, 0.828], ["O", 0.6802, 0.1673, 0.8621], ["O", 0.3701, 0.9602, 0.84], ["O", 0.1973, 0.8755, 0.8836], ["O", 0.9874, 0.5429, 0.649], ["O", 0.1646, 0.7881, 0.7966], ["Lu", 0.0447, 0.1443, 0.6804], ["O", 0.2074, 0.6697, 0.9175], ["Lu", 0.1945, 0.2033, 0.8219], ["Lu", 0.6915, 0.6936, 0.6795], ["Si", 0.6319, 0.1869, 0.895], ["O", 0.1364, 0.1101, 0.9153], ["O", 0.6249, 0.442, 0.8349], ["O", 0.8418, 0.679, 0.6453], ["Lu", 0.4232, 0.5978, 0.9281], ["O", 0.0489, 0.8219, 0.7468], ["O", 0.9675, 0.4944, 0.754], ["O", 0.5559, 0.8369, 0.7181], ["Si", 0.8022, 0.2109, 0.6812], ["Si", 0.8984, 0.0426, 0.8396], ["O", 0.7113, 0.3606, 0.9002], ["O", 0.4339, 0.131, 0.7461], ["O", 0.1729, 0.8113, 0.9639], ["Si", 0.607, 0.5607, 0.772], ["O", 0.7738, 0.6154, 0.7809], ["Lu", 0.1816, 0.7118, 0.7489], ["Lu", 0.2786, 0.302, 0.888], ["O", 0.8233, 0.9138, 0.8655], ["O", 0.3162, 0.6191, 0.6475], ["Si", 0.1723, 0.6674, 0.9519], ["O", 0.2101, 0.8349, 0.6452], ["Lu", 0.7562, 0.3845, 0.7799], ["Si", 0.6916, 0.7507, 0.8797], ["Si", 0.5217, 0.5112, 0.8334], ["O", 0.3754, 0.0119, 0.6887], ["Si", 0.1746, 0.5616, 0.8882], ["Si", 0.4996, 0.1388, 0.6616], ["Lu", 0.9714, 0.8023, 0.7944], ["O", 0.0351, 0.1796, 0.855], ["Si", 0.9223, 0.3473, 0.7344], ["O", 0.6344, 0.1722, 0.6882], ["Lu", 0.8186, 0.5096, 0.8608], ["O", 0.3159, 0.6621, 0.9656], ["O", 0.5112, 0.0113, 0.6435], ["O", 0.0493, 0.7848, 0.6875], ["O", 0.9652, 0.7346, 0.8422], ["O", 0.3006, 0.1533, 0.9639], ["O", 0.598, 0.7647, 0.9052], ["O", 0.4711, 0.4452, 0.9076], ["O", 0.8233, 0.6569, 0.9619], ["O", 0.5136, 0.0071, 0.9649], ["O", 0.8442, 0.8302, 0.7106], ["Lu", 0.0141, 0.897, 0.8858], ["O", 0.7918, 0.0839, 0.8225], ["O", 0.4559, 0.1226, 0.8923], ["O", 0.5082, 0.5592, 0.7993], ["O", 0.6319, 0.2989, 0.6454], ["O", 0.6704, 0.8222, 0.6473], ["O", 0.7914, 0.5524, 0.6934], ["O", 0.4768, 0.4917, 0.6466], ["O", 0.8115, 0.1547, 0.9646], ["O", 0.305, 0.3176, 0.7448], ["O", 0.3086, 0.1633, 0.7893], ["O", 0.0063, 0.0046, 0.6464], ["O", 0.2918, 0.6503, 0.863], ["Si", 0.6621, 0.0264, 0.9501], ["Si", 0.3333, 0.4888, 0.6643], ["O", 0.4571, 0.5898, 0.6927], ["O", 0.5549, 0.3878, 0.7654], ["O", 0.3981, 0.8715, 0.7604], ["O", 0.9126, 0.3665, 0.6985], ["O", 0.6623, 0.0804, 0.9162], ["Si", 0.1522, 0.1433, 0.9508], ["Lu", 0.5471, 0.024, 0.7265], ["Lu", 0.3874, 0.0023, 0.792], ["O", 0.0086, 0.0082, 0.9652], ["O", 0.0237, 0.5356, 0.8742], ["O", 0.5055, 0.5209, 0.9633], ["O", 0.7641, 0.2327, 0.7482], ["O", 0.1172, 0.0432, 0.7101], ["Si", 0.3931, 0.2444, 0.7585], ["O", 0.7991, 0.6899, 0.8922], ["O", 0.208, 0.4429, 0.9031], ["O", 0.6103, 0.1644, 0.8026], ["Si", 0.9163, 0.618, 0.6697], ["Si", 0.3306, 0.022, 0.869], ["Si", 0.0074, 0.8747, 0.7157], ["O", 0.6585, 0.8747, 0.9621], ["O", 0.3622, 0.1577, 0.6467], ["O", 0.6546, 0.332, 0.9636], ["O", 0.8429, 0.369, 0.8231]]}, "definitions": "The barrier for holes is the channel's valence edge less the insulator's, and that for electrons is the insulator's conduction edge less the channel's. By our own rule, the glass's valence edge passes over one filled level for every 20 anions, which in oxides usually puts it 0.2 to 0.7 eV under the highest, and with nitrogen can put it further. Its conduction edge passes over up to as many empty levels that are spread over fewer than ten atoms.", "notes_on_the_results": {"known_limit": "Against 12 measured cases on GaN and SiC, ten of this method's conduction edges were within about 0.8 eV, as often high as low. MgO's was about 3 eV too low, and that of an oxide of Al and Ti 1.5 eV too high. So a change in the barrier for electrons between insulators was no better than predicting none. "}, "run_times": ["r²SCAN and HSE06 on the channel's crystal (8 atoms): 8 s on 16 vCPUs (Intel Xeon).", "melt, quench and vibrations of the glass with PET-MAD, 6 runs (112 atoms): 2,171 to 2,714 s each on 4 vCPUs (AMD EPYC).", "r²SCAN relaxation of the glass in the DFT code, 6 runs (112 atoms): 118 to 541 s each on 16 vCPUs (AMD EPYC, Intel Xeon).", "levels of the glass in the DFT code, once with HSE06 and twice with dielectric-dependent PBE0, 6 runs (112 atoms): 405 to 1,145 s each on 16 vCPUs (AMD EPYC, Intel Xeon).", "melt and quench of the insulator on the channel with PET-MAD, 10 runs (278 atoms): 935 to 1,699 s each on 16 vCPUs (AMD EPYC, Intel Xeon).", "r²SCAN relaxation of the stack in the DFT code, 10 runs (374 atoms): 175 to 424 s each on 16 vCPUs (AMD EPYC, Intel Xeon)."]}